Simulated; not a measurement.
{"formula": "ZrSe2", "space_group": "P-3m1", "property": "point defect", "of": {"defect": "Nb on Zr's site"}, "method": {"name": "HSE06 supercell at one k-point, with the atoms held where r²SCAN+rVV10 left them after a search in PBEsol, and corrected for its size", "program": "VASP 6.6.1, with our DFT code for the band gap and the permittivities, and pydefect 0.10.1 for the correction", "known_error": "Twenty donors' levels were 0.13 eV from measured ones on average, but the eight deeper than 0.1 eV were 0.3 off and the worst 1.2."}, "notes": ["Charges from +1 to −1 were calculated, in a supercell of 54 atoms whose images lie 11.4 Å apart. There, at one mean-value k-point, away from Γ, VASP relaxed seven defect structures with PBEsol, and then, with r²SCAN+rVV10, the best at each charge that the defect held. A relaxation stops, often at its first step in the second functional, once it is predicted to gain under 4 meV more in the first or 8 meV in the second, and that gain is counted. One that runs out of steps may have up to 50 meV left. The size correction (after Kumagai and Oba) uses a static permittivity of 7 to 58 by axis.", "Where Nb has a partly filled d or f shell, its levels are less sure, since its structures and spins are r²SCAN's, and a hybrid too can misplace such a shell.", "Each charge's spin was chosen in PBEsol, at a k-point that splits degenerate levels, so a higher one may be the true one. Only the nearest neighbours are listed, so longer bonds may be left out."], "caution": "Some of these results are doubtful; see the notes after them.", "values": {"host_band_gap_eV": 0.96, "stable_charges": [1, 0, -1], "transition_levels": [{"charges": "+1/0", "above_valence_band_eV": 0.41, "below_conduction_band_eV": 0.55}, {"charges": "0/-1", "above_valence_band_eV": 0.87, "below_conduction_band_eV": 0.1}]}, "structure": {"cell": {"a": 3.788, "c": 6.183}, "sites": [["Zr", "1a", 0, 0, 0], ["Se", "2d", "1/3", "2/3", 0.2537]], "relaxed_in": "r²SCAN+rVV10", "starting_structure": "a calculated one from the Materials Project"}, "ground_state": {"method": "r²SCAN+rVV10", "program": "our DFT code", "energy_above_hull_meV_per_atom": 0, "magnetic_order": "none"}, "notes_on_the_results": {"notes": ["VASP then ran HSE06 on four of the defect's structures and on the perfect cell, with the atoms held. Those are the states that were stable in r²SCAN or might become so, and the hybrid hasn't tested any other charge. The valence-band top is the perfect cell's highest level, moved by r²SCAN's step from its k-point to the true top, and the gap of 1.0 eV is HSE06's by our DFT code.", "As the Fermi level rises through the gap, the defect's charge goes from +1 to 0, then −1. (+1/0) lies 0.41 eV above the valence-band top and 0.55 eV below the conduction-band bottom. (0/−1) lies 0.87 eV above the valence-band top and 0.10 eV below the conduction-band bottom.", "Counting from the valence-band top, the study from r²SCAN+rVV10's energies, in the same gap, has (+1/0) at 0.50 eV; (0/−1) at 0.77 eV.", "At a charge of +1, it has 6 Se at 2.61 to 2.64 Å, where Zr had 6 Se at 2.69 Å. At a charge of 0, with one unpaired electron and 79% of the atoms' spin on one Nb, it has 6 Se at 2.60 to 2.65 Å, where Zr had 6 Se at 2.69 Å. At a charge of −1, with two unpaired electrons and 76% of the atoms' spin on one Nb, it has 6 Se at 2.66 to 2.70 Å, where Zr had 6 Se at 2.69 Å.", "The level (0/−1) lies so near the conduction-band bottom that the charge −1 may not be stable.", "The remaining notes are on the crystal's structure and ground state.", "At its size, the gap in r²SCAN+rVV10 is typically 20 to 40% too narrow, by our tests, and can be under half the real one."]}, "run_times": {"this_property": ["Our DFT code, r²SCAN single point, 2 runs (3 atoms): 5 s (144 k-points) and 7 s (576 k-points) on 4 vCPUs (Intel Xeon).", "Our DFT code, r²SCAN single point with band energies, 4 runs (3 atoms): from 4 s (320 k-points, bands at 12 k-points) to 9 s (320 k-points, bands at 33 k-points) on 4 vCPUs, summing to 25 s.", "Our DFT code, HSE06 single point with band energies (3 atoms, 240 k-points, bands at 3 k-points): 26 s on 16 vCPUs (AMD EPYC).", "Our DFT code, r²SCAN DFPT Γ-point phonons, permittivity and Born charges with their ground state (3 atoms, 320 k-points, 1,352-point k-mesh for the density and further k-points of its own for the field's response): 45 s on 4 vCPUs (AMD EPYC).", "pydefect, finite-size charge corrections, 14 runs: 2 to 4 s each on 4 vCPUs, summing to 38 s.", "Its runs, timed or not, include those on the perfect crystal, and the semilocal search for the defect's structures."]}}